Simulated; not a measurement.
{"formula": "BaCaSnCl6", "space_group": "P-31c", "property": "electric field gradients and quadrupole couplings", "method": {"name": "r²SCAN+rVV10", "program": "dft", "known_error": "In our tests on 74 crystals, 83 quadrupole couplings of various elements lay typically 10% from the measured ones, and within 25% four times in five, though small ones can be far off."}, "notes": ["The gradients are for atoms at rest. Vzz is the tensor's principal value of largest size. A coupling is the size of eQVzz/h, for the isotope's tabulated quadrupole moment Q (Stone, IAEA, INDC(NDS)-0833, 2021).", "Spin–orbit coupling is left out, which can move the gradients at and beside Sn. In our tests it moved some heavy elements' by next to nothing, and Bi's in Bi₂Se₃ by over half.", "The remaining notes are on the crystal's structure and ground state.", "The gap of a halide in r²SCAN+rVV10 is typically 25 to 35% too narrow, by our tests.", "With spin–orbit coupling a gap in r²SCAN+rVV10 is usually too narrow, so it needn't be nearer the real one than the gap without."], "caution": "Some of these results are doubtful; see the notes after them.", "structure": {"cell": {"a": 7.18, "c": 12.9}, "sites": [["Ba", "2b", 0, 0, 0], ["Ca", "2c", "1/3", "2/3", 0.25], ["Sn", "2d", "2/3", "1/3", 0.25], ["Cl", "12i", 0.0114, 0.3626, 0.1308]], "relaxed_in": "r²SCAN+rVV10", "starting_structure": "a calculated one from the Alexandria database"}, "values": {"sites": {"Ba": {"Vzz_1e21_V_per_m2": 1.68, "asymmetry": 0.0, "isotope": "137Ba", "quadrupole_coupling_size_MHz": 9.58, "highest_NQR_line_MHz": 4.79}, "Ca": {"Vzz_1e21_V_per_m2": 0.25, "asymmetry": 0.0, "isotope": "43Ca", "quadrupole_coupling_size_MHz": 0.246, "highest_NQR_line_MHz": 0.053}, "Sn": {"Vzz_1e21_V_per_m2": 1.52, "asymmetry": 0.0}, "Cl": {"Vzz_1e21_V_per_m2": -4.7, "asymmetry": 0.89, "Vzz_axis": "at 80° to its shortest bond (to Ca)", "isotope": "35Cl", "quadrupole_coupling_size_MHz": 9.28, "highest_NQR_line_MHz": 5.22}}}, "ground_state": {"method": "r²SCAN+rVV10", "program": "dft", "energy_above_hull_meV_per_atom": 72, "magnetic_order": "none"}, "notes_on_the_results": {"notes": ["By Löwdin's projections, Cl's p orbital along the axis of Vzz holds 1.90 electrons, and the two across it 1.80 each on average. These counts move charge from anions to cations, so they compare only between sites with like neighbours, and to about 0.03 electron. In our tests an imbalance of under 0.2 electron followed the gradient poorly.", "Where the asymmetry is near 1, Vzz's sign and axis say little."]}, "run_times": {"this_property": ["r²SCAN+rVV10 single point with electric field gradients (18 atoms, 75 k-points): 9 s on 16 vCPUs (Intel Xeon).", "r²SCAN+rVV10 single point (18 atoms, 75 k-points): 16 s on 16 vCPUs (Intel Xeon).", "Together these used 6.7 vCPU-minutes."]}}